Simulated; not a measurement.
{"formula": "ScGeSbO6", "space_group": "P4_2nm", "property": "lattice thermal conductivity", "of": {"temperature_K": 600}, "method": {"name": "the phonons' Boltzmann equation with three-phonon, four-phonon and isotope scattering, and wave-like tunnelling between branches, on forces from r²SCAN", "program": "The DFT code, phono3py 4.13 and FourPhonon 1.3, with our own scripts for the force constants", "known_error": "In our test of r²SCAN near 300 K on 44 crystals that are bonded in three dimensions, it lay typically 13% above single crystals' measured values and 50% above polycrystals', and one in ten was off by a factor of 2."}, "notes": ["The crystal is taken as perfectly ordered, and any mixing of its elements on one kind of site, as in a solid solution, would usually lower the conductivity, and greatly if their masses differ widely.", "The conductivity is a mean over directions, for the perfect lattice as it is at 0 K, whether or not that survives to this temperature.", "The force constants were fitted to the forces in 78 randomly displaced supercells, with Born charges found by perturbation theory with r²SCAN.", "The strongest bonds set the cubic forces' share, which says little of a loosely held atom.", "The carriers' medians are weighted by the heat that each mode carries, and that of the free path needn't be the product of the other two. These medians follow whichever modes still carry the heat, so more scattering can raise them.", "Branches are counted from the lowest at each wavevector.", "The phonons' mesh has 405 wavevectors, and a listed mode's share of the heat is that of all its equivalent wavevectors together. The modes nearest Γ also stand for the longer waves that the mesh misses, so their shares, and those of the lowest frequencies, depend on the mesh.", "Tunnelling between branches is in the conductivity, and is left out of the shares of the heat and of the medians.", "Wavevectors q are in the reciprocal axes of the conventional cell.", "The values leave out spin–orbit coupling.", "The remaining notes are on the crystal's structure and ground state.", "The gap in r²SCAN is typically 20 to 30% too narrow, by our tests."], "structure": {"cell": {"a": 4.631, "c": 9.16}, "sites": [["Sc", "2a", 0, 0, 0], ["Ge", "2a", 0, 0, 0.332], ["Sb", "2a", 0, 0, 0.6668], ["O", "4c", 0.184, 0.184, 0.4934], ["O", "4c", 0.1955, 0.1955, 0.1784], ["O", "4c", 0.2069, 0.2069, 0.8257]], "relaxed_in": "r²SCAN", "starting_structure": "a calculated one from the Alexandria database"}, "values": {"conductivity_W_per_m_K": 9.2, "conductivity_by_axis_W_per_m_K": {"a": 8.7, "b": 8.7, "c": 10}, "isotopically_pure_conductivity_W_per_m_K": 9.3, "conductivity_in_100_nm_grains_W_per_m_K": 6.6, "conductivity_by_axis_within_one_100_nm_grain_W_per_m_K": {"a": 6.5, "b": 6.5, "c": 6.7}, "frequency_below_which_heat_is_carried_in_100_nm_grains_cm-1": {"50%": 116, "90%": 308}, "percent_of_heat_by_the_lowest_three_branches_in_100_nm_grains": 59, "lattice_thermal_diffusivity_mm2_per_s": 2.7, "isochoric_heat_capacity_MJ_per_m3_K": 3.46, "heat_carriers": {"median_free_path_nm": 27, "median_speed_km_per_s": 4.0, "median_lifetime_ps": 5.7, "percent_of_heat_capacity_that_carries_half_the_heat": 0.9}, "frequency_below_which_heat_is_carried_cm-1": {"50%": 95, "90%": 262}, "percent_of_heat_by_frequency_cm-1": {"0 to 50": 19, "50 to 100": 35, "100 to 150": 25, "150 to 200": 8, "200 to 250": 3, "250 to 300": 3, "300 to 350": 3, "over 350": 5}, "percent_of_heat_by_branch": {"1": 31, "2": 18, "3": 22, "4": 4, "5": 5, "6": 1, "7 to 54": 20}, "modes_that_carry_the_most_heat": [{"branch": 3, "at": "q = (1/9, 0, 1/5)", "equivalent_wavevectors": 8, "frequency_cm-1": 86, "speed_km_per_s": 7.9, "lifetime_ps": 11, "percent_of_heat": 5.5}, {"branch": 3, "at": "q = (0, 0, 1/5)", "equivalent_wavevectors": 2, "frequency_cm-1": 65, "speed_km_per_s": 8.8, "lifetime_ps": 30, "percent_of_heat": 4.8}, {"branch": 1, "at": "q = (1/9, 0, 0)", "equivalent_wavevectors": 4, "frequency_cm-1": 35, "speed_km_per_s": 4.3, "lifetime_ps": 42, "percent_of_heat": 3.8}, {"branch": 3, "at": "q = (1/9, 0, 0)", "equivalent_wavevectors": 4, "frequency_cm-1": 56, "speed_km_per_s": 6.9, "lifetime_ps": 14, "percent_of_heat": 3.2}, {"branch": 1, "at": "q = (1/9, 0, 1/5)", "equivalent_wavevectors": 8, "frequency_cm-1": 47, "speed_km_per_s": 4.2, "lifetime_ps": 22, "percent_of_heat": 3.1}, {"branch": 1, "at": "q = (1/9, 1/9, 1/5)", "equivalent_wavevectors": 8, "frequency_cm-1": 47, "speed_km_per_s": 3.6, "lifetime_ps": 26, "percent_of_heat": 2.4}, {"branch": 1, "at": "q = (1/9, 1/9, 0)", "equivalent_wavevectors": 4, "frequency_cm-1": 35, "speed_km_per_s": 3.0, "lifetime_ps": 60, "percent_of_heat": 2.2}, {"branch": 1, "at": "q = (2/9, 1/9, 1/5)", "equivalent_wavevectors": 16, "frequency_cm-1": 73, "speed_km_per_s": 4.4, "lifetime_ps": 9.0, "percent_of_heat": 2.1}], "heat_capacity_weighted_anharmonic_linewidth_percent_of_frequency": 2.5, "cubic_forces_at_classical_thermal_displacements_percent_of_harmonic": 18, "four_phonon_percent_of_heat_carrying_phonons_scattering": 6, "tunnelling_percent_of_conductivity": 8}, "ground_state": {"method": "r²SCAN", "program": "dft", "energy_above_hull_meV_per_atom": 48, "magnetic_order": "none"}, "notes_on_the_results": {"notes": ["The conductivity would be 5% higher without four-phonon scattering, and 1% higher in the relaxation-time approximation.", "Our own correction for the longest sound waves, which phono3py's mesh samples poorly, gives 13% of the conductivity.", "The grains' walls are taken to scatter every phonon. The conductivity in grains includes 0.77 W/(m K) of tunnelling, which was calculated again with the walls' scattering added to the modes' widths. The values by axis within one grain include tunnelling.", "Tunnelling isn't calculated again for the mean values without four-phonon scattering and with one isotope of each element, but is held at 0.77 W/(m K).", "By the fitted force constants, the lowest optical mode at Γ is 124 cm⁻¹, moving the atoms mostly perpendicular to c, with 64% of its kinetic energy on Sb and 21% on Sc; and the lowest mode of the waves that double the cell, at Z, is 71 cm⁻¹, moving the atoms mostly perpendicular to c, with 38% of its kinetic energy on Sb, 23% on O, 22% on Ge and 17% on Sc. A mode can be low because its atoms are heavy, so these shares needn't show which atom is held most loosely.", "A separate calculation of its harmonic spectrum, by frozen waves, found no imaginary mode at its own wavevectors.", "The remaining notes are on the crystal's structure and ground state.", "The crystal lies 48 meV per atom above another structure of this formula, one from our own calculations in space group P321."]}, "run_times": {"this_property": ["Drawing of randomly displaced supercells: 2 s on 4 vCPUs (Intel Xeon).", "r²SCAN single point, 22 runs: from 15 s (54 atoms, 6 k-points) to 26 s (54 atoms, 2×2×2 k-mesh) on 4 vCPUs (AMD EPYC), summing to 7.9 min.", "r²SCAN single point, 60 runs: from 7 s (90 atoms, 3 k-points) to 21 s (90 atoms, 2×2×2 k-mesh) on 16 vCPUs (AMD EPYC), summing to 13 min.", "r²SCAN DFPT permittivity and Born charges with their ground state (18 atoms, 64 k-points, further k-points of its own for the field's response): 14 s on 16 vCPUs (AMD EPYC).", "phono3py and FourPhonon, phonon Boltzmann transport with three-phonon scattering and randomly sampled four-phonon processes, after a fit of force constants to given forces (18 atoms, 405 three-phonon q-points): 3.5 min on 16 vCPUs (AMD EPYC).", "Together these used 4.9 vCPU-hours."]}}